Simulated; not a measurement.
{"formula": "NiPdCu2", "space_group": "Pmmn", "property": "relaxed structure and formation energy", "method": {"name": "r²SCAN", "program": "dft", "known_error": "On magnetic metals in our tests, it missed measured formation enthalpies by 0.08 eV per atom and volumes by 2% on average. Its competing phases and elements may have used any of our builds. Put on one zero, their energies agreed within 0.13 meV per atom in nine of ten, but about one magnetic run in fifty ended in another state."}, "notes": ["A learned potential took the relaxation's first steps, and DFT finished it. No distortion of lower symmetry was looked for, except any that an order of spins or orbitals brings, so the crystal may be unstable against one.", "The hull is built from a list of measured and predicted phases of these elements, in the same method. Most of those were relaxed by a learned potential and then loosely by DFT, which in a few left the potential's cell as it was.", "In our tests the cohesive energies of 22 transition metals missed by 0.4 eV per atom on average, and a compound carries its elements' errors in proportion.", "The states at the Fermi level are averaged over about 0.1 eV.", "The formation energy is relative to ferromagnetic fcc Ni, fcc Pd (ferromagnetic in r²SCAN, unlike the real metal; the moments lower that metal by about 10 meV per Pd atom) and fcc Cu.", "Our list of phases has no other structure of this formula, so none was compared.", "r²SCAN can give a metal moments that are too large, or that the real one lacks, and can choose the wrong order."], "caution": "Some of these results are doubtful; see the notes after them.", "structure": {"origin_choice": 2, "cell": {"a": 4.235, "b": 5.151, "c": 4.471}, "sites": [["Ni", "2a", 0.25, 0.25, 0.1746], ["Pd", "2b", 0.25, 0.75, 0.1563], ["Cu", "4e", 0.25, 0.0019, 0.6595]], "relaxed_in": "r²SCAN", "before_relaxation": {"source": "a calculated one from the Open Quantum Materials Database", "space_group": "Pmmn", "origin_choice": 2, "cell": {"a": 4.259, "b": 5.227, "c": 4.49}, "sites": [["Ni", "2a", 0.25, 0.25, 0.1766], ["Pd", "2b", 0.25, 0.75, 0.1593], ["Cu", "4e", 0.25, 0.0019, 0.6626]]}}, "values": {"formation_energy_eV_per_atom": 0.01, "energy_above_hull_meV_per_atom": 93, "cohesive_energy_eV_per_atom": 4.13, "band_gap_eV": 0.0, "states_at_fermi_level_per_eV_per_atom": 0.56, "unenhanced_sommerfeld_coefficient_mJ_per_K2_per_mol_of_atoms": 1.32, "density_g_per_cm3": 9.95, "volume_Å3_per_atom": 12.19, "magnetic_order": "antiferromagnetic", "kind_of_order_is_decided_in_this_method": false, "net_moment_μB_per_formula_unit": 0.0, "dimensions_of_bonding": 3, "is_polar": false, "nearest_neighbours_Å": {"Ni–Cu": 2.52, "Pd–Cu": 2.57}, "neighbours": {"Ni": "8 Cu (2 at 2.52, 4 at 2.59 and 2 at 2.63 Å) and 4 Pd at 2.58 Å [anticuboctahedron]", "Pd": "8 Cu (2 at 2.57, 2 at 2.60 and 4 at 2.61 Å) and 4 Ni at 2.58 Å [anticuboctahedron]", "Cu": "4 Ni (1 at 2.52, 2 at 2.59 and 1 at 2.63 Å), 4 Cu (2 at 2.55, 1 at 2.56 and 1 at 2.60 Å) and 4 Pd (1 at 2.57, 1 at 2.60 and 2 at 2.61 Å) [anticuboctahedron]"}, "shortest_distances_of_other_pairs_Å": {"Pd–Pd": 3.62, "Ni–Ni": 3.68}, "lowest_mixture_of_other_formulas": [{"formula": "PdCu3", "space_group": "P4/mmm", "share_of_atoms": 0.4, "formation_energy_eV_per_atom": -0.102, "structure_is_from": "the Materials Project"}, {"formula": "Pd3Cu4", "space_group": "R-3", "share_of_atoms": 0.35, "formation_energy_eV_per_atom": -0.121, "structure_is_from": "Alexandria"}, {"formula": "Ni", "share_of_atoms": 0.25}], "energy_above_that_mixture_meV_per_atom": 93}, "notes_on_the_results": {"notes": ["The magnetic order is undecided, since the lowest states are too close to rank with confidence.", "In its magnetic order, a distortion strains the crystal by up to 0.4% and shifts atoms by up to 0.03 Å, which is averaged out in the structure that is given."]}, "run_times": {"relaxation_and_ground_state": ["The learned potential PET-OMat, first guess at the structure, which DFT may not use (8 atoms): 9 s on 4 vCPUs (Intel Xeon).", "r²SCAN single point, 7 runs (8 atoms): from 16 s (480 k-points, light settings) to 67 s (480 k-points, spin-polarised, light settings) on 4 vCPUs (Intel Xeon), summing to 3.6 min.", "r²SCAN single point, 14 runs (spin-polarised): from 9 s (8 atoms, 864 k-points) to 72 s (32 atoms, 216 k-points) on 16 vCPUs, summing to 7.3 min.", "r²SCAN relaxation, 4 runs (spin-polarised): from 15 s (8 atoms, 360 k-points, 6 steps) to 79 s (16 atoms, 432 k-points, 6 steps) on 16 vCPUs, summing to 2.5 min.", "r²SCAN single point with band energies (16 atoms, 432 k-points, bands at 298 k-points, spin-polarised): 1.9 min on 16 vCPUs (Intel Xeon).", "Together these used 3.3 vCPU-hours."]}}